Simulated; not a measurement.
{"formula": "BaCePt2As2", "space_group": "P-3m1", "property": "optical response and colour of a metal", "method": {"name": "r²SCAN", "program": "dft", "known_error": "In our tests on 21 metals, its reflectance near 633 nm missed the measured one by 4 percentage points in the median, but by 19 to 28 in copper, TiN and AuAl₂, and in an earlier test by 38 in VN."}, "notes": ["The spectrum is that of independent particles, without local fields or spin–orbit coupling. The free electrons' damping isn't calculated, but taken as 0.1 eV. The transitions between bands are smeared by 0.1 eV, and their lifetimes, which would smooth peaks and dips, are left out.", "A reflectance is a flat surface's at normal incidence, and the colour is that of its mirror reflection in daylight. They and ε are means over polarisations. The film is free-standing and has that mean ε, and the sunlight is AM1.5G. The sphere is far smaller than the wavelength, and a value for a range is a mean over photon energy. The dip is the lowest clear local minimum from 390 to 750 nm, and its place is only rough.", "These are the figures of the magnetic order that is given, and can change much with that order. The plasma energy and colour can be far off if the moments are false. Correlation, which makes the electrons of a narrow f band heavier, is left out, so the real plasma energies are probably lower. r²SCAN misplaces the f levels of Ce, so the transitions from or to them are unreliable.", "The lowest plasmon is taken as the first energy at which ε₁ rises through zero with an ε₂ under 2, or under 5 if that zero is sharp. The strongest peak of energy loss can lie far higher. Over 8 eV ε₁ often grazes zero, so the plasmon can be many eV wide, and another zero could have counted. Its energy hasn't been tested against measurement.", "The remaining notes are on the crystal's structure and ground state.", "r²SCAN leaves the 4f electron of trivalent Ce at the Fermi level, which can make an insulator a metal. A partly filled 4f shell has several states in r²SCAN, and a calculation can end in one that is up to 0.1 eV per atom above the lowest.", "r²SCAN can give a metal moments that are too large, or that the real one lacks, and can choose the wrong order."], "caution": "The crystal's structure or ground state is in some doubt; see the notes after the results.", "structure": {"cell": {"a": 4.344, "c": 8.759}, "sites": [["Ba", "1a", 0, 0, 0], ["Ce", "1b", 0, 0, 0.5], ["Pt", "2d", "1/3", "2/3", 0.2829], ["As", "2d", "1/3", "2/3", 0.7341]], "relaxed_in": "r²SCAN", "starting_structure": "a calculated one from the Alexandria database"}, "values": {"unscreened_plasma_energy_of_free_electrons_eV": 2.81, "least_unscreened_plasma_energy_over_polarisations_eV": 0.48, "polarisation_of_plasmon_and_onset": "across c", "lowest_plasmon_eV": 12.54, "interband_onset_eV": null, "reflectance_percent": {"450 nm": 34, "550 nm": 40, "633 nm": 42, "650 nm": 42}, "permittivity_at_633_nm": {"ε1": 3.3, "ε2": 11}, "dip_in_reflectance": {"wavelength_nm": 420, "reflectance_percent": 32}, "interband_ε2": {"0.5 eV": 21, "0.75 eV": 18, "1 eV": 20, "1.25 eV": 18, "1.5 eV": 18, "2 eV": 11, "3 eV": 7.4, "5 eV": 6.7}, "colour_CIELAB": {"L*": 69, "a*": 0, "b*": 8, "C*": 8}, "sunlight_absorbed_by_an_opaque_piece_percent": 55, "daylight_through_a_10_nm_film_percent": 40, "width_of_hyperbolic_range_eV": 0.07, "absorption_of_a_small_sphere_in_water_um2_per_um3": {"400 to 700 nm": 17, "700 to 1350 nm": 6.2}, "mean_interband_ε2_from_800_to_2500_nm": 19}, "ground_state": {"method": "r²SCAN", "program": "dft", "energy_above_hull_meV_per_atom": 0, "magnetic_order": "ferromagnetic", "kind_of_order_is_decided_in_this_method": false}, "notes_on_the_results": {"notes": ["The free electrons' plasma energy is 2.81 eV (3.4 across c and 0.5 along c). The plasmon is given for light polarised across c, where the crystal conducts best. That polarisation's ε₁ first rises through zero at 0.78 eV, but with an ε₂ of 29 that is too damped to count as a plasmon. The lowest zero that is sharp, or has little loss, is the plasmon at 12.54 eV.", "Up to 8 eV, the mean ε₂ of the transitions between bands has local peaks of 11 at 3.8 eV and 6.8 at 7.3 eV. For light polarised across c, the ε₂ of the transitions between bands is already over 1 at 0.3 eV, the lowest energy that is looked at, so no onset is given. A clear window, in which it stays under 1 just above the plasmon, is looked for only where the plasmon lies under 5 eV.", "At 633 nm, by axis, ε is −0.14 + 13i across c and 10 + 7.6i along c. Depending on the polarisation, it reflects 46% across c and 34% along c, a contrast of 13 points by the unrounded values.", "The absorption of a small sphere of it in water has no strong, clear peak between 0.5 and 5 eV, but rises to 56 μm² per μm³ by 5 eV. The sphere's plasmon needs ε₁ near −3.5 and a small ε₂.", "From 0.3 eV, the lowest energy that is looked at, to 0.37 eV the crystal is hyperbolic: ε₁ is negative for one polarisation and positive for another, and in both larger in size than ε₂. The loss matters least at 0.30 eV, where ε is −89 + 63i across c and 12 + 7.2i along c. Its upper end is set by the negative ε₁, and just beyond it ε is −42 + 45i across c.", "The remaining notes are on the crystal's structure and ground state.", "The magnetic order is undecided, since the lowest states are too close to rank with confidence."]}, "run_times": {"this_property": ["r²SCAN single point with independent-particle optics (6 atoms, 882 k-points, 68 empty bands, k·p interpolation between the k-points, spin-polarised): 12 min on 16 vCPUs (Intel Xeon)."]}}